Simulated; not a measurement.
{"formula": "Ba3CrZr2O9", "space_group": "C2/m", "property": "electric field gradients and quadrupole couplings", "method": {"name": "r²SCAN+U (U = 1 eV on Cr)", "program": "dft", "known_error": "In our tests on 74 crystals, none a known magnet or with a U, 83 quadrupole couplings lay typically 10% from the measured ones, but small ones can be far off, and in four salts with nearly degenerate d orbitals Fe's Mössbauer splittings were mostly 1.6 to 3 times too large."}, "notes": ["The gradients are for atoms at rest. Vzz is the tensor's principal value of largest size. A coupling is the size of eQVzz/h, for the isotope's tabulated quadrupole moment Q (Stone, IAEA, INDC(NDS)-0833, 2021). A site's number counts its element's sites in the structure's order.", "The gradients are those of the magnetic state, whose order, uneven filling of the orbitals or slight distortion can give a site a gradient or an asymmetry that the structure's symmetry forbids. Where it makes a site's atoms differ, the largest is given. An NQR line leaves out the hyperfine field of that order, which would split it.", "The remaining notes are on the crystal's structure and ground state.", "r²SCAN+U can choose the wrong magnetic order, or give one to a crystal that really has none.", "With a U, an order of the d orbitals can distort a crystal far more than it really does."], "caution": "Some of these results are doubtful; see the notes after them.", "structure": {"cell": {"a": 10.088, "b": 5.779, "c": 7.115, "beta": 90.6}, "sites": [["Ba", "2a", 0, 0, 0], ["Ba", "4i", 0.3329, 0, 0.6635], ["Cr", "2c", 0, 0, 0.5], ["Zr", "4i", 0.3328, 0, 0.1752], ["O", "2b", 0, 0.5, 0], ["O", "4e", 0.25, 0.25, 0], ["O", "4i", 0.1642, 0, 0.3407], ["O", "8j", 0.0775, 0.2366, 0.6567]], "relaxed_in": "r²SCAN+U (U = 1 eV on Cr)", "starting_structure": "a calculated one from the Alexandria database"}, "values": {"sites": {"Ba1": {"Vzz_1e21_V_per_m2": 1.58, "asymmetry": 0.75, "isotope": "137Ba", "quadrupole_coupling_size_MHz": 9.01, "highest_NQR_line_MHz": 4.91}, "Ba2": {"Vzz_1e21_V_per_m2": 2.6, "asymmetry": 0.23, "isotope": "137Ba", "quadrupole_coupling_size_MHz": 14.8, "highest_NQR_line_MHz": 7.48}, "Cr": {"Vzz_1e21_V_per_m2": -7.93, "asymmetry": 0.05, "isotope": "53Cr", "quadrupole_coupling_size_MHz": 28.8, "highest_NQR_line_MHz": 14.4}, "Zr": {"Vzz_1e21_V_per_m2": -2.18, "asymmetry": 0.31, "isotope": "91Zr", "quadrupole_coupling_size_MHz": 9.28, "highest_NQR_line_MHz": 2.73}, "O1": {"Vzz_1e21_V_per_m2": -0.35, "asymmetry": 0.02, "Vzz_axis": "at 31° to its shortest bond (to Zr)", "isotope": "17O", "quadrupole_coupling_size_MHz": 0.215, "highest_NQR_line_MHz": 0.064}, "O2": {"Vzz_1e21_V_per_m2": 0.56, "asymmetry": 0.3, "Vzz_axis": "at 68° to its shortest bond (to Zr)", "isotope": "17O", "quadrupole_coupling_size_MHz": 0.344, "highest_NQR_line_MHz": 0.101}, "O3": {"Vzz_1e21_V_per_m2": 3.85, "asymmetry": 0.0, "Vzz_axis": "along its bonds to Cr and Zr", "isotope": "17O", "quadrupole_coupling_size_MHz": 2.38, "highest_NQR_line_MHz": 0.715}, "O4": {"Vzz_1e21_V_per_m2": 3.63, "asymmetry": 0.96, "Vzz_axis": "along its bonds to Cr and Zr", "isotope": "17O", "quadrupole_coupling_size_MHz": 2.25, "highest_NQR_line_MHz": 0.598}}}, "ground_state": {"method": "r²SCAN+U", "program": "dft", "energy_above_hull_meV_per_atom": 34, "magnetic_order": "antiferromagnetic"}, "notes_on_the_results": {"notes": ["By Löwdin's projections, O2's p orbital along the axis of Vzz holds 1.66 electrons, and the two across it 1.66 each on average; O3's p orbital along the axis of Vzz holds 1.60 electrons, and the two across it 1.69 each on average; O4's p orbital along the axis of Vzz holds 1.59 electrons, and the two across it 1.68 each on average. These counts move charge from anions to cations, so they compare only between sites with like neighbours, and to about 0.03 electron. In our tests an imbalance of under 0.2 electron followed the gradient poorly.", "Where the asymmetry is near 1, Vzz's sign and axis say little.", "The remaining notes are on the crystal's structure and ground state.", "The crystal's relaxation began in space group P-3m1 with 15 atoms in the primitive cell, and didn't keep that symmetry.", "The electrons with a U may settle in several states, and this is the lowest that a search found in this cell.", "In our tests on oxides of tetravalent or pentavalent Cr, so narrow a gap in r²SCAN with a U was typically a quarter of HSE06's. So it may be several times too narrow, though the only one that we could set against measurement was too wide."]}, "run_times": {"this_property": ["r²SCAN+U single point with electric field gradients (30 atoms, 120 k-points, spin-polarised): 41 s on 16 vCPUs (AMD EPYC).", "r²SCAN+U single point (30 atoms, 120 k-points, spin-polarised): 55 s on 16 vCPUs (AMD EPYC).", "Together these used 26 vCPU-minutes."]}}